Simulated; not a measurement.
{"formula": "Mg3SnTe4", "space_group": "P2/c", "property": "Bader charges", "method": {"name": "r²SCAN+rVV10, with Bader's analysis of the density", "program": "our DFT code", "known_error": "In our tests on over 100 crystals, our DFT code's and VASP's mean charges of an element differed by 0.01 e in the median, and by about 0.3 e at most, in perchlorates, where our DFT code's match a calculation with all the electrons."}, "notes": ["Sites are numbered by element in the order of the structure's list, and are given only where an element's atoms differ by 0.05 e or more.", "A Bader charge is not an oxidation state: in a salt it's usually smaller, and in an alloy it also counts how the atoms share the space.", "Our own script averages the atoms' charges, and gives any maximum of the density on a bond between two like atoms of a non-metal or metalloid to those atoms.", "The values leave out spin–orbit coupling.", "The remaining notes are on the crystal's structure and ground state.", "Without spin–orbit coupling, a narrow gap in r²SCAN+rVV10 of a compound of Sb, Te, Hg or Tl can be too wide as well as too narrow."], "values": {"mean_charges_e": {"Mg": 1.63, "Sn": 0.78, "Te": -1.42}, "charges_of_unlike_sites_e": {"Te1": -1.35, "Te2": -1.48}, "mean_basin_volumes_Å3": {"Mg": 7.1, "Sn": 23.9, "Te": 44.0}}, "structure": {"cell": {"a": 7.409, "b": 8.557, "c": 7.401, "beta": 109.41}, "sites": [["Mg", "2e", 0, 0.1234, 0.25], ["Mg", "2e", 0, 0.6264, 0.25], ["Mg", "2f", 0.5, 0.8768, 0.25], ["Sn", "2f", 0.5, 0.3737, 0.25], ["Te", "4g", 0.2348, 0.3664, 0.501], ["Te", "4g", 0.2463, 0.1176, 0.9911]], "relaxed_in": "r²SCAN+rVV10", "starting_structure": "a calculated one from the Alexandria database"}, "ground_state": {"method": "r²SCAN+rVV10", "program": "our DFT code", "energy_above_hull_meV_per_atom": 49, "magnetic_order": "none"}, "run_times": {"this_property": ["Our DFT code, r²SCAN+rVV10 single point with Bader charges (16 atoms, 90 k-points): 16 s on 16 vCPUs (AMD EPYC)."]}}